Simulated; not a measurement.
{"formula": "TiPtSi", "space_group": "Pnma", "property": "electron–phonon coupling and superconductivity", "method": {"name": "An attempt at harmonic phonons and their coupling to the electrons by linear response in r²SCAN, without spin–orbit coupling, and then at the isotropic Eliashberg equations, with an assumed μ* of 0.13, the conventional value (arXiv:cond-mat/9604124), which we take at the phonons' root mean square energy", "program": "dft", "known_error": "In our tests on 39 superconductors it gave 0.3 to 5.5 times the measured transition temperature, and typically 1.3 times, on 20 its λ was typically 1.5 times the value inferred from experiment, and a few metals that hardly superconduct, or don't, got transitions of up to 12 K. Those runs had passed the checks that this one failed."}, "notes": ["The DFT code relaxed the crystal again in r²SCAN, where its volume is the same. Linear response gave its harmonic phonons and their coupling to the electrons, on a mesh that stands for a supercell 11 Å wide. The electrons' smearing of 0.4 eV, with which the phonons were calculated, can hide a weak charge-density wave. For the sums over the Fermi surface, the phonons and their coupling were interpolated onto a much denser mesh.", "Spin–orbit coupling is left out, which may matter with Pt."], "caution": "Some of these results are doubtful; see the notes after them.", "values": {"electron_phonon_coupling_lambda": null, "superconducting_temperature_K": null}, "structure": {"cell": {"a": 6.352, "b": 3.792, "c": 7.346}, "sites": [["Ti", "4c", 0.0267, 0.25, 0.1739], ["Pt", "4c", 0.1478, 0.25, 0.5657], ["Si", "4c", 0.258, 0.25, 0.8763]], "relaxed_in": "r²SCAN", "starting_structure": "a calculated one from the Materials Project"}, "ground_state": {"method": "r²SCAN", "program": "dft", "energy_above_hull_meV_per_atom": 0, "magnetic_order": "none"}, "notes_on_the_results": {"notes": ["No value is given. It is a semimetal or a poor metal, with a plasma energy of 1.1 eV in r²SCAN, whose few carriers depend too much on the functional and the mesh.", "The run's numbers follow all the same. They may be far off.", "Coupling: λ = 0.07, with 0.12 states per eV per atom at r²SCAN's Fermi level. The density of states is averaged over much less than 0.1 eV, and a mean over that range differs from it. The phonons that couple have a logarithmic mean of 20.8 meV and a root mean square of 26.2 meV, so λ⟨ω²⟩ = 51 meV². That product goes inversely as the mass of the atoms that move, so it weighs light atoms most, and compares the strength of scattering only between crystals of like masses. The highest phonon is 55.8 meV.", "Phonons under 22.3 meV give half of λ. By wavevector, the 17% of the zone that couples most strongly gives half. The three lowest of the 36 branches give 9%. By the atoms that move, Ti gives 0.03, Pt gives 0.03 and Si gives 0.02.", "Transition: the isotropic Eliashberg equations give none down to 0.1 K with an assumed repulsion of μ* = 0.13, or even 0.10.", "The coupling makes the electrons 1 + λ = 1.07 times as heavy, and with that their heat capacity over the temperature is γ = 0.94 mJ/(mol K²) per formula unit. The bands alone give a plasma energy of E = 1.1 eV and a Fermi speed of v = 0.23 × 10⁶ m/s, in the mean over directions. With no isotropic transition, no gap, penetration depth or coherence length is given.", "With an eighth of the points on the mesh for the Fermi surface, λ comes out 7% lower. That is usually mostly the coarser mesh's own error, and no error bar. The density of states on the mesh for the Fermi surface is 4% below the converged one, so λ is probably about as much too low. The figure that is given for the states at the Fermi level is the converged one, and not the mesh's. The phonons' own mesh wasn't refined. At q = (0, 0, 0.5), q = (0, 0.5, 0), q = (0, 0.5, 0.5), q = (0.5, 0, 0.5), q = (0.5, 0.5, 0) and q = (0.5, 0.5, 0.5) in the reciprocal axes of the cell that is given, where a distortion would double the primitive cell, the phonons are merely interpolated, so an instability there could be missed.", "The remaining notes are on the crystal's structure and ground state.", "The ground state's bands, in r²SCAN, touch or overlap only slightly, and that functional can close a real gap."]}, "run_times": {"this_property": ["r²SCAN single point, 2 runs (12 atoms): 13 s (54 k-points) and 22 s (500 k-points) on 4 vCPUs.", "r²SCAN relaxation (12 atoms, 224 k-points, 3 steps): 14 s on 4 vCPUs (Intel Xeon 6975P-C).", "r²SCAN DFPT electron–phonon coupling with its ground state, Boltzmann resistivity and Eliashberg equations (12 atoms, 324 k-points, 12-point q-mesh, 6,144-point fine k- and q-mesh): 1.8 h on 60 vCPUs (AMD EPYC).", "Together these used 107 vCPU-hours."]}}